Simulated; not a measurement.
{"formula": "SrRhSn4", "space_group": "Cmcm", "property": "Bader charges", "method": {"name": "r²SCAN, with Bader's analysis of the density", "program": "our DFT code", "known_error": "In our tests on over 100 crystals, our DFT code's and VASP's mean charges of an element differed by 0.01 e in the median, and by about 0.3 e at most, in perchlorates, where our DFT code's match a calculation with all the electrons."}, "notes": ["Sites are numbered by element in the order of the structure's list, and are given only where an element's atoms differ by 0.05 e or more.", "A Bader charge is not an oxidation state: in a salt it's usually smaller, and in an alloy it also counts how the atoms share the space.", "Our own script averages the atoms' charges, and gives any maximum of the density on a bond between two like atoms of a non-metal or metalloid to those atoms.", "Electrons between the atoms, as in an electride, count as an atom's unless the density has a maximum there.", "The values leave out spin–orbit coupling."], "structure": {"cell": {"a": 4.544, "b": 17.831, "c": 7.402}, "sites": [["Sr", "4c", 0, 0.3803, 0.25], ["Rh", "4c", 0, 0.7127, 0.25], ["Sn", "4a", 0, 0, 0], ["Sn", "4c", 0, 0.5668, 0.25], ["Sn", "8f", 0, 0.1904, 0.0407]], "relaxed_in": "r²SCAN", "starting_structure": "a calculated one from the Alexandria database"}, "values": {"mean_charges_e": {"Sr": 1.36, "Rh": -1.02, "Sn": -0.08}, "charges_of_unlike_sites_e": {"Sn1": -0.39, "Sn2": -0.03, "Sn3": 0.04}, "mean_basin_volumes_Å3": {"Sr": 19.7, "Rh": 22.0, "Sn": 27.1}}, "ground_state": {"method": "r²SCAN", "program": "our DFT code", "energy_above_hull_meV_per_atom": 35, "magnetic_order": "none"}, "run_times": {"this_property": ["Our DFT code, r²SCAN single point with Bader charges (12 atoms, 360 k-points): 19 s on 16 vCPUs (AMD EPYC)."]}}